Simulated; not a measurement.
{"defect": "a vacancy of Si", "place": "3.0 Å into the Si from interface 2, the lower (001) face of Si under HfO₂", "stack": "HfO₂ on Si(001)", "series": ["the Si vacancy in a stack of HfO₂ on Si(001), by its depth at interface 2, the lower (001) face of Si under HfO₂"], "model": "The clean cell has 237 atoms and is 10.9 × 10.9 Å in the plane. It repeats 17 Å of Si and 14 Å of amorphous HfO₂, with no vacuum. The cell is a periodic stack of 17 Å of Si(001), at its own r²SCAN lattice in the plane, and 14 Å of amorphous HfO₂, of about 10.0 g/cm³. The channel's two faces have 24 Si–O and 4 Si–H bonds, and 2 Si–Si between their own atoms. The film has just enough oxygen to close every shell. The learned potentials NEP89 and PET-MAD melted the film and cooled it over about 160 ps, with restraints that kept the faces' chosen bonds, the layers and a small dipole, and kept it from crystallising. It was chosen from several such quenches for a clean gap and a weak field in the channel, in r²SCAN. r²SCAN made and undid 24 defects in it, to let it settle, and relaxed its atoms and its period. A real interface has many local structures, and this is only one model.", "method": "Plane-wave PAW DFT in our DFT code, with waves that fade out about a cutoff of 510 eV and end at 561, the one k-point (¼, ¼, ¼) and 0.01 eV of Gaussian smearing. The meta-GGA r²SCAN and the screened hybrid HSE06 each relaxed all the atoms, at a fixed lattice. The learned potential PET-MAD, which knows no charge, relaxed 66 starts near this site and proposed 30 forms. Rough neutral single points, and then the relaxed states' orbitals, suggested which charges could be stable with the Fermi level between about -0.2 and 1.4 eV on HSE06's scale below. No charge past ±4 was tried, nor past ±2 in a cell that differs from the clean one only by an O atom or an added H. r²SCAN relaxed the likeliest forms, and some that were built by rule, with the charge +2, +1, 0, −1, −2, −3 or −4. In each charge that it held, it also relaxed any new form among the lowest two that another learned potential found from those forms and 32 or more distortions. That search had two rounds, whose starts and forms are counted together, repeats included. The second had more and other distortions, and handed up to twice as many forms to r²SCAN. HSE06 relaxed the lowest of them and further starts, with the charge +2, +1, 0, −1, −2 or −3. Each charge's lowest state was then solved again, in every functional, with a free spin and a search for lower electronic states. A charge counts only if it stays at the defect. Its periodic images are removed by this study's own solution of Komsa and Pasquarello's model, with a Gaussian charge and a fitted dipole between layers of calculated permittivity, lined up at the far atoms. As a check, HSE06 relaxed each state again in a cell of twice the area, without that search. A layer's band edges are calculated apart, in the same functional on a k-mesh, and lined up by the potential at its inner atoms. They are the bulk material's, and lack a thin layer's confinement, though a monolayer's are those of the lone sheet. A crystal's have r²SCAN's shift from spin–orbit coupling, which nothing else has, and a glass's lie in the tails of its bands. No energy has vibrations or temperature.", "known_errors": "Against 10 measured levels of dangling bonds at Si and SiC under SiO₂, HSE06 was 0.58 eV off on average (28% of the gap). That failed our check, as it did no better between like cases than predicting no change. On Si its +1/0 levels were on average 0.31 eV too low (28%), and its 0/−1 levels 0.13 eV too high (12%). On SiC those of a C adatom over a second-layer C, which may not be the measured centre, were 2.01 eV too high (62%). Against 46 measured levels of main-group defects in bulk crystals, placed in the middle of such stacks' channels, HSE06 gave a value for 43, and was 0.13 eV off on average (7% of the gap). That missed our marks, but beat predicting no change between like cases. Against 24 measured levels of transition metals placed likewise, HSE06 was 0.18 eV off on average (13% of the gap). That passed our check. Against 9 measured levels in insulators, which are less surely assigned, HSE06 gave a value for 7, and was 0.54 eV off on average (8% of the insulator's calculated gap), mostly too low. That missed our marks, but beat predicting no change between like cases. Against 36 measured valence offsets at insulators, HSE06 was 0.73 eV off on average (36% of their size), mostly too low. That missed our marks, but beat predicting no change between like cases. HSE06's isotropic hyperfine couplings were a median of 22% from 9 measured ones. That missed our marks, but beat predicting no change between like cases. This stack's HSE06 barrier for holes from Si into amorphous HfO₂, as a mean over its interfaces, is 0.20 eV (8%) under the median of 6 laboratories' measurements, which span 0.6 eV. This stack's HSE06 barrier for electrons from the valence edge of Si into amorphous HfO₂, as a mean over its interfaces, is 0.07 eV (2%) under one laboratory's measurement. A 4×4 k-mesh moved r²SCAN's formation energies of seven defects by up to 0.03 eV (about 1%) in a stack on Si that is 12 Å wide, and a Si vacancy's by 0.18 eV (about 5%) in one of 11 Å. The search for forms had one round unless the method says two, and it can miss a lower one, above all in a glass. After one round, a harder search put some charge over 0.1 eV lower in r²SCAN in 18 of 70 random defects, by 0.55 eV on average (19% of those formation energies) and up to 1.3. After two, a third round did so in 8 of 50 others, by 0.47 eV on average (23% of those formation energies) and up to 1.0. A state with fewer than two unpaired electrons had our DFT code's light search for lower electronic states, and its standard one lowered none of 180 such states. In 139 defects, VASP's r²SCAN levels on the same structures differed by 0.02 eV on average (0.8% of the first layer's HSE06 gap).", "notes": ["In r²SCAN charge +1 lies 2.43 eV lower, by its relaxation alone, once the defect has moved to a site nearby, which isn't counted here.", "A cell of twice the area moves HSE06's energy of charge +2 by +0.22 eV and +1 by +0.21 eV, so the values aren't converged to better than that.", "HSE06's charge 0 has opposed spins, and is a broken-symmetry state.", "At a level outside the gap of Si, one of the two charges would in time give its carrier to those bands. It stays at the defect here, since this thin cell's gap is wider or its own atoms hold it."], "conventions": "Edges, levels and orbitals count from each functional's own valence edge of Si, where that layer comes nearest to the defect. A formation energy has the Fermi level there, and exchanges atoms with Si. A solid element has its r²SCAN structure, a dense k-mesh, and no spin unless it's Cr, Mn, Fe, Co or Ni. Atoms keep their numbers in the clean stack. The near atoms' places count from the defect's centre, with z across the layers. Each is at its periodic image nearest that, so a bond may cross the cell's edge. An IAO charge is an atom's charge in our DFT code's intrinsic atomic orbitals. A distortion includes any shift of whole layers against each other, which so small a cell can exaggerate.", "the_site_in_the_clean_stack_in_HSE06": {"atoms": [{"atom": "Si22", "bonds_angstrom": ["Si 2.362", "Si 2.368", "Si 2.377", "Si 2.379"], "bond_angles_degrees": [106.4, 106.6, 109.6, 110.6, 111.3, 112.1], "iao_charge": 0.01}], "distances_between_its_neighbours_angstrom": [3.79, 3.8, 3.89, 3.89, 3.92, 3.93]}, "band_edges_eV": {"HSE06": {"Si": {"valence": 0.0, "conduction": 1.13}, "amorphous HfO₂": {"valence": -2.83, "conduction": 2.72}}, "HISS": {"Si": {"valence": 0.0, "conduction": 1.41}, "amorphous HfO₂": {"valence": -3.19, "conduction": 3.17}}, "TASK": {"Si": {"valence": 0.0, "conduction": 1.0}, "amorphous HfO₂": {"valence": -2.57, "conduction": 2.74}}, "r²SCAN": {"Si": {"valence": 0.0, "conduction": 0.76}, "amorphous HfO₂": {"valence": -2.31, "conduction": 2.13}}, "G₀W₀ from HSE06, in the bulk crystal, on HSE06's scale, with no like correction to the defect's levels": {"known_error": "G₀W₀'s edges aren't shown to be better than the hybrids'. It has no vertex terms or vibrations, its gap of Si is 1.41 eV, or 26% over the 1.12 measured at room temperature, and a start from r²SCAN made seven crystals' gaps 6 to 15% narrower.", "Si": {"valence": -0.55, "conduction": 0.86}}}, "lowest held charges as the Fermi level rises through the gap of Si": {"HSE06": ["+1", "0", "−1"], "HISS": ["+2", "+1", "0", "−1"], "TASK": ["0", "−1"], "r²SCAN": ["0", "−1"]}, "charge_transition_levels": [{"charges": "+2/+1", "eV": {"HSE06": 0.0, "HISS": 0.13, "TASK": -0.33, "r²SCAN": -0.28}, "against Si": {"in the gap": ["HSE06", "HISS"], "under the valence edge": ["TASK", "r²SCAN"]}, "in_HSE06": {"both_charges_can_be_the_lowest": true, "note": "The two charges differ in their bonds, so the distortion and any relaxation energy include that rebonding, which may have a barrier.", "from the edges of Si, eV": {"over_valence": 0.0, "under_conduction": 1.13}, "from the edges of amorphous HfO₂, eV": {"over_valence": 2.83, "under_conduction": 2.72}, "at the fixed atoms of charge +2": {"vertical_level_eV": 0.22, "relaxation_energy_eV": 0.22}, "at the fixed atoms of charge +1": {"vertical_level_eV": -0.31, "relaxation_energy_eV": 0.31}, "eV in a cell of twice the area": -0.02}}, {"charges": "+1/0", "eV": {"HSE06": 0.27, "HISS": 0.38, "TASK": -0.09, "r²SCAN": -0.01}, "against Si": {"in the gap": ["HSE06", "HISS"], "under the valence edge": ["TASK", "r²SCAN"]}, "in_HSE06": {"both_charges_can_be_the_lowest": true, "mass_weighted_distortion_angstrom_root_u": 8.2, "that without the shift of the whole Si against the rest": 6.6, "note": "The two charges differ in their bonds, so the distortion and any relaxation energy include that rebonding, which may have a barrier.", "from the edges of Si, eV": {"over_valence": 0.27, "under_conduction": 0.86}, "from the edges of amorphous HfO₂, eV": {"over_valence": 3.1, "under_conduction": 2.45}, "at the fixed atoms of charge +1": {"vertical_level_eV": 0.81, "relaxation_energy_eV": 0.54}, "at the fixed atoms of charge 0": {"vertical_level_eV": -0.09, "relaxation_energy_eV": 0.36}, "eV in a cell of twice the area": 0.09}}, {"charges": "0/−1", "eV": {"HSE06": 0.74, "HISS": 1.09, "TASK": 0.55, "r²SCAN": 0.54}, "against Si": {"in the gap": ["HSE06", "HISS", "TASK", "r²SCAN"]}, "in_HSE06": {"both_charges_can_be_the_lowest": true, "that without the shift of the whole Si against the rest": 2.5, "from the edges of Si, eV": {"over_valence": 0.74, "under_conduction": 0.39}, "from the edges of amorphous HfO₂, eV": {"over_valence": 3.57, "under_conduction": 1.98}, "at the fixed atoms of charge 0": {"vertical_level_eV": 1.05, "relaxation_energy_eV": 0.31}, "at the fixed atoms of charge −1": {"vertical_level_eV": 0.46, "relaxation_energy_eV": 0.28}, "eV in a cell of twice the area": 0.77}}, {"charges": "−1/−2", "eV": {"HSE06": 1.26, "HISS": 1.68, "TASK": 1.09, "r²SCAN": 1.02}, "against Si": {"over the conduction edge": ["HSE06", "HISS", "TASK", "r²SCAN"]}, "in_HSE06": {"both_charges_can_be_the_lowest": true, "mass_weighted_distortion_angstrom_root_u": 3.5, "from the edges of Si, eV": {"over_valence": 1.26, "under_conduction": -0.13}, "from the edges of amorphous HfO₂, eV": {"over_valence": 4.09, "under_conduction": 1.46}, "at the fixed atoms of charge −2": {"vertical_level_eV": 0.87, "relaxation_energy_eV": 0.39}, "eV in a cell of twice the area": 1.07}}], "U = E(q+1) + E(q−1) − 2E(q), in eV, by q": {"+1": {"HSE06": 0.27, "HISS": 0.25, "TASK": 0.23, "r²SCAN": 0.27}, "0": {"HSE06": 0.47, "HISS": 0.71, "TASK": 0.65, "r²SCAN": 0.55}, "−1": {"HSE06": 0.52, "HISS": 0.58, "TASK": 0.54, "r²SCAN": 0.48}}, "charge_states": [{"charge": "+2", "formation_energy_eV": {"HSE06": 3.43, "HISS": 3.46, "r²SCAN": 3.9}, "in_HSE06": {"net_spin_moment_mu_B": 0, "atoms": [{"atom": "Si30", "bonds_angstrom": {"Si38": 2.359, "Si17": 2.362, "Si33": 2.467, "Si13": 2.575}, "bond_angles_degrees": [96.5, 98.4, 99.8, 101.2, 112.8, 147.2], "iao_charge": -0.01, "iao_charge_in_the_clean_stack": 0.01}, {"atom": "Si13", "bonds_angstrom": {"Si21": 2.362, "Si5": 2.37, "Si6": 2.387, "Si30": 2.575}, "bond_angles_degrees": [90.8, 95.9, 104.8, 108.6, 109.7, 136.7], "iao_charge": -0.12, "iao_charge_in_the_clean_stack": -0.12}, {"atom": "Si31", "bonds_angstrom": {"Si40": 2.291, "Si23": 2.301, "Si37": 2.316}, "bond_angles_degrees": [116.5, 117.7, 118.2], "iao_charge": 0.21, "iao_charge_in_the_clean_stack": 0.0}, {"atom": "Si16", "bonds_angstrom": {"Si19": 2.249, "Si1": 2.389, "Si8": 2.418}, "bond_angles_degrees": [113.9, 120.1, 122.9], "iao_charge": 0.02, "iao_charge_in_the_clean_stack": -0.18}, {"atom": "O116", "bonds_angstrom": {"Si8": 1.637, "Si5": 1.639}, "bond_angles_degrees": [153.4], "iao_charge": -0.91, "iao_charge_in_the_clean_stack": -0.88}, {"atom": "Hf153", "bonds_angstrom": {"O181": 1.932, "O152": 2.017, "O126": 2.021, "O204": 2.047, "O133": 2.203, "O230": 2.793}, "iao_charge": 1.56, "iao_charge_in_the_clean_stack": 1.58}, {"atom": "O123", "bonds_angstrom": {"Si5": 1.608, "Hf169": 2.05}, "bond_angles_degrees": [158.0], "iao_charge": -0.87, "iao_charge_in_the_clean_stack": -0.88}, {"atom": "Hf211", "bonds_angstrom": {"O131": 1.959, "O184": 1.983, "O181": 2.014, "O175": 2.034, "O202": 2.138}, "iao_charge": 1.54, "iao_charge_in_the_clean_stack": 1.56}], "distances_across_the_defect_angstrom": {"Si30–Si13": 2.58, "Si13–Si31": 3.92, "Si30–Si31": 4.04, "Si30–Si16": 4.86, "Si13–Si16": 4.92, "Si31–Si16": 5.18}, "new_bonds_angstrom": {"Si13–Si30": 2.58, "Hf135–O191": 2.61}, "broken_bonds_angstrom": {"O116–Hf153": 3.68, "O123–Hf211": 3.98, "O131–Hf206": 3.05, "O158–Hf215": 3.18}, "largest_move_of_a_host_atom_angstrom": {"within 5 Å": 1.32, "beyond": 0.85}, "localised_orbitals": [{"eV": 0.25, "spin": "both", "filling": 0.0, "share_on_the_near_atoms": 0.6, "largest_shares": {"Si31": 0.38}}, {"eV": 0.61, "spin": "both", "filling": 0.0, "share_on_the_near_atoms": 0.5, "largest_shares": {"Si16": 0.29, "Si20": 0.1, "Si11": 0.08, "Si19": 0.06}}, {"eV": 1.3, "spin": "both", "filling": 0.0, "share_on_the_near_atoms": 0.38, "largest_shares": {"Si30": 0.12, "Si13": 0.08, "Si33": 0.07, "Si41": 0.04}}], "included_correction_for_periodic_images_eV": 0.02, "near_atoms_angstrom": {"Si13": [-0.85, 1.61, -0.47], "Si30": [1.05, 1.55, 1.27], "O116": [-0.67, -1.04, -2.18], "Si5": [-1.83, 0.09, -2.0], "Si31": [-1.56, -1.49, 1.84], "Si16": [2.11, -2.1, -1.77], "Si8": [-0.13, -2.54, -2.56], "Si33": [2.52, 0.16, 2.69], "Si23": [-2.67, -2.71, 0.22], "Si19": [2.8, -2.61, 0.31], "Si17": [2.72, 2.71, 0.08], "Si6": [-0.36, 3.3, -2.07], "Si21": [-2.66, 2.87, 0.37], "Si40": [0.1, -2.58, 2.98], "Si37": [-2.74, 0.17, 2.94], "Si12": [-3.72, -1.11, -1.08], "O123": [-2.14, 0.93, -3.34], "Si38": [-0.02, 2.88, 2.89], "Si1": [3.46, -0.45, -2.85], "O126": [-0.37, -2.78, -4.12], "O152": [-0.64, -0.03, -5.65], "Hf169": [-1.85, 1.66, -5.24], "Hf153": [-1.32, -1.93, -5.69], "O181": [-3.18, -1.69, -5.24], "O230": [1.3, -1.55, -6.58], "O131": [-3.23, 0.92, -6.34], "Hf211": [-4.54, -0.53, -6.17], "O204": [-1.63, -3.71, -6.65], "O175": [4.69, 0.64, -6.29], "O202": [4.9, -2.08, -5.92], "O133": [-1.56, -1.25, -7.77], "O184": [-4.5, -0.88, -8.12]}}, "change of HSE06's formation energy in a cell of twice the area, eV": 0.22, "higher_forms_without_the_electronic_search": {"r²SCAN": [{"eV_higher": 0.36, "net_spin_moment_mu_B": 0, "new_bonds_angstrom": {"Si5–Si8": 2.42, "Si13–Si30": 2.55, "Si16–O116": 1.6, "O131–Hf153": 2.3, "Hf135–O191": 2.54, "Hf179–O181": 2.15}, "broken_bonds_angstrom": {"Si5–O116": 3.41, "Si8–Si16": 3.12, "O116–Hf153": 4.34, "O123–Hf211": 4.5, "O131–Hf206": 3.67, "Hf153–O230": 3.25, "Hf220–O221": 3.11}}]}}, {"charge": "+1", "formation_energy_eV": {"HSE06": 3.43, "HISS": 3.59, "r²SCAN": 3.61}, "in_HSE06": {"net_spin_moment_mu_B": 1, "atoms": [{"atom": "Si30", "bonds_angstrom": {"Si38": 2.367, "Si17": 2.367, "Si33": 2.473, "Si13": 2.594}, "bond_angles_degrees": [96.9, 98.4, 100.0, 100.7, 111.6, 147.8], "iao_charge": 0.0, "iao_charge_in_the_clean_stack": 0.01}, {"atom": "Si13", "bonds_angstrom": {"Si21": 2.37, "Si6": 2.377, "Si5": 2.382, "Si30": 2.594}, "bond_angles_degrees": [91.5, 95.7, 104.0, 108.1, 108.3, 138.8], "iao_charge": -0.1, "iao_charge_in_the_clean_stack": -0.12}, {"atom": "Si31", "bonds_angstrom": {"Si40": 2.318, "Si23": 2.321, "Si37": 2.339}, "bond_angles_degrees": [109.9, 110.5, 110.6], "iao_charge": -0.04, "iao_charge_in_the_clean_stack": 0.0}, {"atom": "Si16", "bonds_angstrom": {"Si19": 2.25, "Si1": 2.385, "Si8": 2.431}, "bond_angles_degrees": [114.2, 119.6, 124.0], "iao_charge": 0.01, "iao_charge_in_the_clean_stack": -0.18}, {"atom": "O116", "bonds_angstrom": {"Si8": 1.637, "Si5": 1.641}, "bond_angles_degrees": [157.5], "iao_charge": -0.91, "iao_charge_in_the_clean_stack": -0.88}, {"atom": "Hf153", "bonds_angstrom": {"O181": 1.941, "O126": 2.019, "O152": 2.026, "O204": 2.05, "O133": 2.195, "O230": 2.725}, "iao_charge": 1.57, "iao_charge_in_the_clean_stack": 1.58}, {"atom": "O123", "bonds_angstrom": {"Si5": 1.627, "Hf169": 2.051}, "bond_angles_degrees": [155.3], "iao_charge": -0.87, "iao_charge_in_the_clean_stack": -0.88}, {"atom": "Hf211", "bonds_angstrom": {"O184": 1.986, "O181": 2.012, "O131": 2.012, "O175": 2.027, "O202": 2.093}, "iao_charge": 1.54, "iao_charge_in_the_clean_stack": 1.56}], "distances_across_the_defect_angstrom": {"Si30–Si13": 2.59, "Si13–Si31": 3.61, "Si30–Si31": 3.7, "Si30–Si16": 4.77, "Si13–Si16": 4.84, "Si31–Si16": 4.85}, "new_bonds_angstrom": {"Si13–Si30": 2.59}, "broken_bonds_angstrom": {"O116–Hf153": 3.42, "O123–Hf211": 3.88}, "largest_move_of_a_host_atom_angstrom": {"within 5 Å": 1.23, "beyond": 0.85}, "hirshfeld_spins": {"Si31": 0.48}, "hyperfine_couplings_MHz": [{"atom": "Si31", "isotope": "Si-29", "isotropic": -271.2, "principal_values": [-392.6, -210.6, -210.3]}, {"atom": "Si28", "isotope": "Si-29", "isotropic": -40.8, "principal_values": [-51.0, -36.3, -35.3]}, {"atom": "Si47", "isotope": "Si-29", "isotropic": -32.5, "principal_values": [-42.4, -28.1, -26.9]}, {"atom": "Si30", "isotope": "Si-29", "isotropic": -26.6, "principal_values": [-28.9, -26.5, -24.5]}], "localised_orbitals": [{"eV": -0.26, "spin": "up", "filling": 1.0, "share_on_the_near_atoms": 0.46, "largest_shares": {"Si31": 0.23, "Si40": 0.04, "Si47": 0.04}}, {"eV": 0.75, "spin": "up", "filling": 0.0, "share_on_the_near_atoms": 0.51, "largest_shares": {"Si16": 0.31, "Si20": 0.1, "Si11": 0.08, "Si19": 0.06}}, {"eV": 0.75, "spin": "down", "filling": 0.0, "share_on_the_near_atoms": 0.51, "largest_shares": {"Si16": 0.3, "Si20": 0.1, "Si11": 0.08, "Si19": 0.06}}, {"eV": 0.91, "spin": "down", "filling": 0.0, "share_on_the_near_atoms": 0.66, "largest_shares": {"Si31": 0.36}}], "included_correction_for_periodic_images_eV": -0.02, "near_atoms_angstrom": {"Si13": [-0.85, 1.58, -0.54], "Si30": [1.05, 1.5, 1.23], "Si31": [-1.35, -1.29, 1.59], "O116": [-0.75, -1.03, -2.39], "Si5": [-1.89, 0.12, -2.11], "Si16": [2.09, -2.07, -1.75], "Si8": [-0.14, -2.53, -2.6], "Si33": [2.52, 0.13, 2.67], "Si23": [-2.63, -2.66, 0.22], "Si19": [2.78, -2.63, 0.32], "Si17": [2.73, 2.71, 0.07], "Si21": [-2.65, 2.83, 0.36], "Si40": [0.02, -2.59, 2.94], "Si6": [-0.34, 3.29, -2.1], "Si37": [-2.72, 0.09, 2.89], "Si38": [-0.02, 2.85, 2.85], "Si12": [-3.73, -1.11, -1.12], "O123": [-2.22, 0.99, -3.44], "Si1": [3.45, -0.44, -2.83], "O126": [-0.33, -2.85, -4.16], "O152": [-0.65, 0.04, -5.64], "Hf169": [-1.92, 1.65, -5.36], "Hf153": [-1.29, -1.89, -5.66], "O181": [-3.14, -1.57, -5.17], "O230": [1.26, -1.54, -6.56], "O131": [-3.18, 0.83, -6.61], "Hf211": [-4.58, -0.53, -6.12], "O204": [-1.68, -3.65, -6.62], "O175": [4.67, 0.66, -6.25], "O202": [4.9, -2.06, -5.89], "O133": [-1.5, -1.22, -7.74], "O184": [-4.55, -0.93, -8.07]}}, "change of HSE06's formation energy in a cell of twice the area, eV": 0.21, "higher_forms_without_the_electronic_search": {"HSE06": [{"eV_higher": 0.15, "net_spin_moment_mu_B": 1, "new_bonds_angstrom": {"Si13–Si30": 2.62}, "broken_bonds_angstrom": {"O116–Hf153": 2.86, "O123–Hf211": 3.82}}], "r²SCAN": [{"eV_higher": 0.08, "net_spin_moment_mu_B": 1, "new_bonds_angstrom": {"Si13–Si30": 2.64}, "broken_bonds_angstrom": {"O123–Hf211": 3.78}}, {"eV_higher": 0.53, "net_spin_moment_mu_B": 1, "new_bonds_angstrom": {"Si5–Si8": 2.5, "Si13–O116": 1.86, "Si30–O116": 1.86, "Si31–O116": 1.99}, "broken_bonds_angstrom": {"Si5–O116": 3.49, "Si8–O116": 4.03, "O116–Hf153": 6.79, "O123–Hf211": 3.69}}]}}, {"charge": "0", "formation_energy_eV": {"HSE06": 3.7, "HISS": 3.97, "r²SCAN": 3.6}, "in_HSE06": {"net_spin_moment_mu_B": 0, "atoms": [{"atom": "Si30", "bonds_angstrom": {"Si17": 2.369, "Si38": 2.373, "Si33": 2.468, "Si13": 2.614}, "bond_angles_degrees": [98.5, 98.6, 100.6, 100.9, 110.0, 146.0], "iao_charge": 0.01, "iao_charge_in_the_clean_stack": 0.01}, {"atom": "Si13", "bonds_angstrom": {"Si21": 2.386, "Si6": 2.39, "Si5": 2.44, "Si30": 2.614}, "bond_angles_degrees": [89.5, 95.8, 99.8, 105.5, 106.3, 146.2], "iao_charge": -0.11, "iao_charge_in_the_clean_stack": -0.12}, {"atom": "Si31", "bonds_angstrom": {"Si40": 2.325, "Si23": 2.326, "Si37": 2.345}, "bond_angles_degrees": [110.0, 110.2, 110.6], "iao_charge": -0.05, "iao_charge_in_the_clean_stack": 0.0}, {"atom": "Si16", "bonds_angstrom": {"Si19": 2.322, "Si1": 2.34, "Si8": 2.361}, "bond_angles_degrees": [106.1, 119.6, 123.7], "iao_charge": -0.21, "iao_charge_in_the_clean_stack": -0.18}, {"atom": "O123", "bonds_angstrom": {"Si5": 1.631, "Hf169": 2.042}, "bond_angles_degrees": [148.5], "iao_charge": -0.86, "iao_charge_in_the_clean_stack": -0.88}, {"atom": "Hf211", "bonds_angstrom": {"O184": 1.98, "O181": 1.995, "O131": 2.028, "O175": 2.03, "O202": 2.085}, "iao_charge": 1.53, "iao_charge_in_the_clean_stack": 1.56}], "distances_across_the_defect_angstrom": {"Si30–Si13": 2.61, "Si13–Si31": 3.54, "Si30–Si31": 3.7, "Si13–Si16": 4.0, "Si30–Si16": 4.13, "Si31–Si16": 4.29}, "new_bonds_angstrom": {"Si13–Si30": 2.61}, "broken_bonds_angstrom": {"O123–Hf211": 3.78}, "largest_move_of_a_host_atom_angstrom": {"within 5 Å": 1.13, "beyond": 0.46}, "hirshfeld_spins": {"Si16": -0.56, "Si31": 0.46}, "localised_orbitals": [{"eV": -0.12, "spin": "down", "filling": 1.0, "share_on_the_near_atoms": 0.52, "largest_shares": {"Si16": 0.31, "Si11": 0.05}}, {"eV": -0.03, "spin": "up", "filling": 1.0, "share_on_the_near_atoms": 0.53, "largest_shares": {"Si31": 0.25}}, {"eV": 1.11, "spin": "down", "filling": 0.0, "share_on_the_near_atoms": 0.66, "largest_shares": {"Si31": 0.36}}, {"eV": 1.38, "spin": "up", "filling": 0.0, "share_on_the_near_atoms": 0.56, "largest_shares": {"Si16": 0.32}}, {"eV": 1.65, "spin": "down", "filling": 0.0, "share_on_the_near_atoms": 0.41, "largest_shares": {"Si30": 0.12, "Si13": 0.08, "Si33": 0.07, "Si41": 0.04}}], "included_correction_for_periodic_images_eV": -0.01, "near_atoms_angstrom": {"Si13": [-0.82, 1.41, -0.62], "Si30": [1.07, 1.43, 1.19], "Si31": [-1.35, -1.35, 1.54], "Si16": [1.64, -1.61, -1.54], "Si5": [-2.07, 0.07, -2.23], "O116": [-1.22, -1.17, -2.89], "Si33": [2.52, 0.06, 2.64], "Si8": [-0.24, -2.5, -2.67], "Si21": [-2.61, 2.69, 0.31], "Si23": [-2.66, -2.71, 0.17], "Si17": [2.74, 2.67, 0.07], "Si6": [-0.33, 3.2, -2.12], "Si19": [2.78, -2.74, 0.14], "Si40": [0.03, -2.65, 2.89], "Si37": [-2.71, 0.02, 2.86], "Si38": [-0.01, 2.79, 2.81], "Si12": [-3.83, -1.16, -1.14], "Si1": [3.25, -0.42, -2.74], "O123": [-2.39, 1.09, -3.47], "Hf169": [-1.96, 1.72, -5.36], "O181": [-3.18, -1.54, -5.18], "O131": [-3.18, 0.88, -6.66], "Hf211": [-4.59, -0.48, -6.11], "O175": [4.67, 0.72, -6.23], "O202": [4.89, -1.99, -5.86], "O184": [-4.56, -0.89, -8.05]}}, "change of HSE06's formation energy in a cell of twice the area, eV": 0.02, "higher_forms_without_the_electronic_search": {"HSE06": [{"eV_higher": 0.01, "net_spin_moment_mu_B": 2, "new_bonds_angstrom": {"Si13–Si30": 2.62}, "broken_bonds_angstrom": {"O123–Hf211": 3.77}}], "r²SCAN": [{"eV_higher": 0.01, "net_spin_moment_mu_B": 2, "broken_bonds_angstrom": {"O123–Hf211": 3.74}}, {"eV_higher": 0.34, "net_spin_moment_mu_B": 0, "new_bonds_angstrom": {"Si13–Si30": 2.63}, "broken_bonds_angstrom": {"O123–Hf211": 3.73}}, {"eV_higher": 0.62, "net_spin_moment_mu_B": 0}]}}, {"charge": "−1", "formation_energy_eV": {"HSE06": 4.44, "HISS": 5.06, "r²SCAN": 4.14}, "in_HSE06": {"net_spin_moment_mu_B": 1, "atoms": [{"atom": "Si30", "bonds_angstrom": {"Si17": 2.372, "Si38": 2.381, "Si33": 2.473, "Si13": 2.579}, "bond_angles_degrees": [98.3, 99.2, 99.7, 101.6, 109.1, 146.2], "iao_charge": 0.03, "iao_charge_in_the_clean_stack": 0.01}, {"atom": "Si13", "bonds_angstrom": {"Si21": 2.399, "Si6": 2.4, "Si5": 2.436, "Si30": 2.579}, "bond_angles_degrees": [88.6, 96.1, 99.0, 105.2, 107.1, 146.6], "iao_charge": -0.06, "iao_charge_in_the_clean_stack": -0.12}, {"atom": "Si31", "bonds_angstrom": {"Si23": 2.345, "Si40": 2.352, "Si37": 2.371}, "bond_angles_degrees": [101.1, 101.3, 101.5], "iao_charge": -0.3, "iao_charge_in_the_clean_stack": 0.0}, {"atom": "Si16", "bonds_angstrom": {"Si19": 2.327, "Si1": 2.34, "Si8": 2.364}, "bond_angles_degrees": [105.7, 119.9, 122.6], "iao_charge": -0.2, "iao_charge_in_the_clean_stack": -0.18}, {"atom": "O123", "bonds_angstrom": {"Si5": 1.64, "Hf169": 2.028}, "bond_angles_degrees": [148.2], "iao_charge": -0.86, "iao_charge_in_the_clean_stack": -0.88}, {"atom": "Hf211", "bonds_angstrom": {"O184": 1.986, "O181": 1.987, "O131": 2.028, "O175": 2.033, "O202": 2.088}, "iao_charge": 1.53, "iao_charge_in_the_clean_stack": 1.56}], "distances_across_the_defect_angstrom": {"Si30–Si13": 2.58, "Si13–Si31": 3.26, "Si30–Si31": 3.41, "Si13–Si16": 3.93, "Si31–Si16": 4.02, "Si30–Si16": 4.06}, "new_bonds_angstrom": {"Si13–Si30": 2.58}, "broken_bonds_angstrom": {"O123–Hf211": 3.72}, "largest_move_of_a_host_atom_angstrom": {"within 5 Å": 1.1, "beyond": 0.45}, "hirshfeld_spins": {"Si16": 0.56}, "hyperfine_couplings_MHz": [{"atom": "Si16", "isotope": "Si-29", "isotropic": -179.8, "principal_values": [-320.6, -110.4, -108.4]}, {"atom": "Si11", "isotope": "Si-29", "isotropic": -34.2, "principal_values": [-44.5, -29.8, -28.2]}, {"atom": "Si31", "isotope": "Si-29", "isotropic": -40.8, "principal_values": [-43.6, -40.0, -39.0]}, {"atom": "Si20", "isotope": "Si-29", "isotropic": -13.8, "principal_values": [-21.1, -10.3, -9.9]}], "localised_orbitals": [{"eV": 0.14, "spin": "up", "filling": 1.0, "share_on_the_near_atoms": 0.56, "largest_shares": {"Si16": 0.32, "Si11": 0.06}}, {"eV": 0.56, "spin": "up", "filling": 1.0, "share_on_the_near_atoms": 0.65, "largest_shares": {"Si31": 0.31, "Si40": 0.05}}, {"eV": 0.56, "spin": "down", "filling": 1.0, "share_on_the_near_atoms": 0.65, "largest_shares": {"Si31": 0.29, "Si6": 0.04, "Si13": 0.04, "Si23": 0.04}}, {"eV": 1.63, "spin": "down", "filling": 0.0, "share_on_the_near_atoms": 0.63, "largest_shares": {"Si16": 0.37}}], "included_correction_for_periodic_images_eV": 0.05, "near_atoms_angstrom": {"Si13": [-0.79, 1.38, -0.65], "Si30": [1.06, 1.4, 1.15], "Si31": [-1.16, -1.18, 1.34], "Si16": [1.62, -1.6, -1.53], "Si5": [-2.07, 0.05, -2.24], "O116": [-1.24, -1.2, -2.97], "Si33": [2.51, 0.04, 2.62], "Si8": [-0.24, -2.52, -2.66], "Si21": [-2.59, 2.66, 0.29], "Si23": [-2.61, -2.66, 0.24], "Si17": [2.75, 2.67, 0.08], "Si40": [-0.05, -2.62, 2.82], "Si37": [-2.67, -0.07, 2.8], "Si6": [-0.35, 3.21, -2.14], "Si19": [2.77, -2.75, 0.14], "Si38": [-0.02, 2.75, 2.79], "Si12": [-3.82, -1.19, -1.13], "Si1": [3.25, -0.42, -2.72], "O123": [-2.41, 1.06, -3.48], "Hf169": [-1.95, 1.73, -5.34], "O181": [-3.2, -1.55, -5.18], "O131": [-3.17, 0.89, -6.65], "Hf211": [-4.58, -0.46, -6.09], "O175": [4.67, 0.74, -6.22], "O202": [4.88, -1.97, -5.86], "O184": [-4.56, -0.87, -8.03]}}, "change of HSE06's formation energy in a cell of twice the area, eV": 0.06, "higher_forms_without_the_electronic_search": {"r²SCAN": [{"eV_higher": 0.33, "net_spin_moment_mu_B": 1, "new_bonds_angstrom": {"Si13–Si30": 2.49, "Si16–Si30": 2.48, "Si30–Si31": 2.63}, "broken_bonds_angstrom": {"Si17–Si30": 2.77, "Si30–Si33": 2.71, "Si30–Si38": 3.48, "O123–Hf211": 3.4}}, {"eV_higher": 0.4, "net_spin_moment_mu_B": 1}, {"eV_higher": 0.44, "net_spin_moment_mu_B": 1}, {"eV_higher": 0.54, "net_spin_moment_mu_B": 1, "new_bonds_angstrom": {"Hf179–O181": 2.63}}, {"eV_higher": 0.96, "net_spin_moment_mu_B": 1, "new_bonds_angstrom": {"Si5–Si8": 2.47, "Si13–Si30": 2.49, "Si13–O116": 1.63}, "broken_bonds_angstrom": {"Si5–Si13": 3.11, "Si8–O116": 2.97, "O116–Hf153": 4.85, "O123–Hf211": 3.53}}]}}, {"charge": "−2", "formation_energy_eV": {"HSE06": 5.7, "HISS": 6.74, "r²SCAN": 5.17}, "in_HSE06": {"net_spin_moment_mu_B": 0, "atoms": [{"atom": "Si30", "bonds_angstrom": {"Si17": 2.38, "Si38": 2.39, "Si33": 2.468, "Si13": 2.545}, "bond_angles_degrees": [97.3, 99.6, 100.2, 103.0, 107.8, 145.7], "iao_charge": 0.05, "iao_charge_in_the_clean_stack": 0.01}, {"atom": "Si13", "bonds_angstrom": {"Si21": 2.41, "Si6": 2.423, "Si5": 2.446, "Si30": 2.545}, "bond_angles_degrees": [86.4, 95.4, 99.3, 104.6, 106.1, 148.5], "iao_charge": -0.01, "iao_charge_in_the_clean_stack": -0.12}, {"atom": "Si31", "bonds_angstrom": {"Si23": 2.355, "Si40": 2.36, "Si37": 2.368}, "bond_angles_degrees": [100.1, 101.7, 101.7], "iao_charge": -0.27, "iao_charge_in_the_clean_stack": 0.0}, {"atom": "Si16", "bonds_angstrom": {"Si1": 2.324, "Si8": 2.347, "Si19": 2.352}, "bond_angles_degrees": [98.0, 111.1, 113.2], "iao_charge": -0.47, "iao_charge_in_the_clean_stack": -0.18}, {"atom": "O123", "bonds_angstrom": {"Si5": 1.646, "Hf169": 2.016}, "bond_angles_degrees": [147.4], "iao_charge": -0.85, "iao_charge_in_the_clean_stack": -0.88}, {"atom": "Hf211", "bonds_angstrom": {"O181": 1.974, "O184": 1.992, "O131": 2.033, "O175": 2.04, "O202": 2.09}, "iao_charge": 1.54, "iao_charge_in_the_clean_stack": 1.56}], "distances_across_the_defect_angstrom": {"Si30–Si13": 2.55, "Si13–Si31": 3.16, "Si30–Si31": 3.35, "Si13–Si16": 3.5, "Si30–Si16": 3.66, "Si31–Si16": 3.75}, "new_bonds_angstrom": {"Si13–Si30": 2.55}, "broken_bonds_angstrom": {"O123–Hf211": 3.65}, "largest_move_of_a_host_atom_angstrom": {"within 5 Å": 1.05, "beyond": 0.42}, "localised_orbitals": [{"eV": 0.81, "spin": "both", "filling": 1.0, "share_on_the_near_atoms": 0.64, "largest_shares": {"Si31": 0.19, "Si16": 0.09, "Si13": 0.05, "Si30": 0.05}}, {"eV": 0.95, "spin": "both", "filling": 1.0, "share_on_the_near_atoms": 0.73, "largest_shares": {"Si16": 0.31, "Si31": 0.11, "Si8": 0.05}}], "included_correction_for_periodic_images_eV": 0.26, "near_atoms_angstrom": {"Si13": [-0.79, 1.29, -0.65], "Si30": [1.04, 1.35, 1.12], "Si31": [-1.18, -1.15, 1.32], "Si16": [1.44, -1.32, -1.36], "Si5": [-2.07, -0.01, -2.28], "O116": [-1.26, -1.25, -3.06], "Si33": [2.51, 0.02, 2.58], "Si8": [-0.12, -2.49, -2.66], "Si21": [-2.58, 2.62, 0.28], "Si23": [-2.6, -2.67, 0.22], "Si17": [2.75, 2.64, 0.07], "Si40": [-0.05, -2.62, 2.78], "Si6": [-0.37, 3.16, -2.13], "Si19": [2.73, -2.71, 0.03], "Si37": [-2.69, -0.08, 2.8], "Si38": [-0.01, 2.74, 2.76], "Si1": [3.16, -0.48, -2.67], "Si12": [-3.84, -1.23, -1.16], "O123": [-2.43, 1.02, -3.51], "Hf169": [-1.94, 1.74, -5.32], "O181": [-3.21, -1.57, -5.19], "O131": [-3.17, 0.9, -6.65], "Hf211": [-4.58, -0.44, -6.07], "O175": [4.66, 0.75, -6.21], "O202": [4.88, -1.95, -5.86], "O184": [-4.56, -0.85, -8.02]}}, "change of HSE06's formation energy in a cell of twice the area, eV": -0.13, "higher_forms_without_the_electronic_search": {"r²SCAN": [{"eV_higher": 0.17, "net_spin_moment_mu_B": 0, "new_bonds_angstrom": {"Hf179–O181": 2.62}}, {"eV_higher": 0.26, "net_spin_moment_mu_B": 0, "new_bonds_angstrom": {"Hf179–O181": 2.51}}, {"eV_higher": 0.42, "net_spin_moment_mu_B": 0, "new_bonds_angstrom": {"Hf179–O181": 2.54}, "broken_bonds_angstrom": {"Si23–Si31": 2.69}}, {"eV_higher": 1.2, "net_spin_moment_mu_B": 0, "new_bonds_angstrom": {"Si5–Si8": 2.5, "Si13–Si30": 2.47, "Si13–O116": 1.62}, "broken_bonds_angstrom": {"Si5–Si13": 3.16, "Si8–O116": 3.01, "O116–Hf153": 4.84, "O123–Hf211": 3.39}}]}}], "charges_tried_and_not_held": {"HSE06": {"−3": "an electron lay in the stack's own empty states, wholly or in part"}, "r²SCAN": {"−3": "an electron lay in the stack's own empty states, wholly or in part", "−4": "an electron lay in the stack's own empty states, wholly or in part"}}, "agreement_of_the_functionals": {"formation_energies_of_one_sign": "5 of 5"}, "run_times": ["r²SCAN relaxation in our DFT code, 69 runs (236 to 237 atoms): 120 to 3,289 s each on 16 vCPUs (AMD EPYC, AMD EPYC 9755, Intel Xeon, Intel Xeon Platinum 8259CL).", "search of the defect's forms with the learned potential PET-MAD, 2 runs (236 atoms): 440 to 455 s each on 16 vCPUs (AMD EPYC).", "r²SCAN single point with a search for lower states in our DFT code, 6 runs (236 to 237 atoms): 243 to 1,071 s each on 16 vCPUs (AMD EPYC, Intel Xeon).", "r²SCAN rough single points on the proposed forms in our DFT code, 7 runs (236 atoms): 63 to 321 s each on 16 vCPUs (AMD EPYC, Intel Xeon).", "relaxations with a learned potential, and not DFT, 10 runs (236 atoms): 5 to 14 s each on one shared H100.", "r²SCAN relaxation in our DFT code, 5 runs (236 to 237 atoms): 16 to 30 s each on one H100.", "HSE06 relaxation in our DFT code (237 atoms): 712 s on 16 vCPUs (AMD EPYC).", "HSE06 single point with a search for lower states in our DFT code (237 atoms): 1,194 s on 32 vCPUs (AMD EPYC).", "HSE06 relaxation in our DFT code, 13 runs (236 to 473 atoms): 23 to 156 s each on one H100.", "HSE06 single point with a search for lower states in our DFT code, 12 runs (236 atoms): 52 to 206 s each on one H100.", "HISS single point with a search for lower states in our DFT code, 5 runs (236 atoms): 67 to 94 s each on one H100.", "HISS single point with a search for lower states in our DFT code (237 atoms): 1,365 s on 32 vCPUs (AMD EPYC).", "TASK single point with a search for lower states in our DFT code, 5 runs (236 atoms): 16 to 28 s each on one H100.", "TASK single point with a search for lower states in our DFT code (237 atoms): 240 s on 16 vCPUs (AMD EPYC).", "HSE06 relaxation in our DFT code (474 atoms): 61 s on one H200."]}